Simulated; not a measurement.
{"formula": "BaIn2(P2O7)2", "space_group": "C2/c", "property": "Seebeck coefficient against doping and temperature", "of": {"carriers": "electrons"}, "method": {"name": "Boltzmann equation at a constant relaxation time, on r²SCAN's bands with spin–orbit coupling", "program": "The DFT code and BoltzTraP2 26.3.1", "known_error": "In our only tests with gaps over 1 eV in r²SCAN, on three oxides and TiCoSb, whose gaps reach 2.2 eV, it fell short of all 14 measured coefficients, typically by a third. Our checks add no k-points between the lines that a note describes, so a value can occasionally be off by several times what they show, above all where many bands cross near an edge, as in a supercell."}, "notes": ["Each mass is that of one parabolic band with as many electrons and the same conductivity or Seebeck coefficient.", "The values without an axis are for grains of all orientations side by side. In so low a symmetry the axes are the conductivity's principal ones, which are found anew at each doping and temperature.", "While one sign of carrier conducts, the coefficient depends on how the relaxation time changes with energy, and not on its length. The second set of values has scattering in proportion to the density of states, which in doped crystals missed measurements by more, nearly always falling short, and sometimes had the wrong sign.", "The highest power factor is sought among the dopings of 10¹⁷ to 10²¹ per cm³ that give the coefficient the carriers' own sign, and leave the Fermi level within 0.5 eV of the gap.", "Doping only moves the Fermi level in the static crystal's bands, which is crude at 10²¹ per cm³. Phonon drag and polarons are left out, and whether the crystal can be so doped or so heated isn't calculated.", "The remaining notes are on the crystal's structure and ground state.", "The gap in r²SCAN is typically 20 to 30% too narrow, by our tests."], "values": {"net_doping_per_cm3": [1e+18, 1e+19, 1e+20, 1e+21], "seebeck_coefficient_microvolt_per_K": {"300 K": [-406, -215, -70, null], "600 K": [-497, -301, -127, null], "900 K": [-550, -354, -169, null]}, "seebeck_coefficient_with_scattering_by_density_of_states_microvolt_per_K": {"300 K": [-361, -174, -44, null], "600 K": [-448, -254, -87, null], "900 K": [-499, -303, -123, null]}, "seebeck_coefficient_by_axis_microvolt_per_K": {"best conducting": {"300 K": [-406, -216, -70, null], "600 K": [-497, -302, -128, null], "900 K": [-552, -355, -171, null]}, "second": {"300 K": [-406, null, -70, null], "600 K": [-496, -300, -126, null], "900 K": [-550, -353, -169, null]}, "third": {"300 K": [-406, -215, -69, null], "600 K": [-497, -301, -126, null], "900 K": [-549, -352, -168, null]}}, "conductivity_over_relaxation_time_1e18_per_ohm_m_s": {"300 K": [0.054, 0.54, 5.1, null], "600 K": [0.052, 0.52, 5.0, null], "900 K": [0.05, 0.5, 4.9, null]}, "conductivity_over_relaxation_time_by_axis_1e18_per_ohm_m_s": {"best conducting": {"300 K": [0.058, 0.58, 5.5, null], "600 K": [0.056, 0.56, 5.4, null], "900 K": [0.054, 0.54, 5.2, null]}, "second": {"300 K": [0.053, null, 5.0, null], "600 K": [0.051, 0.5, 4.8, null], "900 K": [0.049, 0.48, 4.7, null]}, "third": {"300 K": [0.052, 0.52, 5.0, null], "600 K": [0.051, 0.5, 4.8, null], "900 K": [0.048, 0.48, 4.6, null]}}, "fermi_level_above_the_conduction_band_bottom_eV": {"300 K": [-0.06, 0.01, 0.15, null], "600 K": [-0.17, -0.04, 0.13, null], "900 K": [-0.3, -0.12, 0.1, null]}, "conductivity_mass_in_electron_masses": {"300 K": [0.52, 0.52, 0.55, null], "600 K": [0.54, 0.54, 0.56, null], "900 K": [0.56, 0.56, 0.58, null]}, "seebeck_mass_in_electron_masses": {"300 K": [0.51, 0.51, 0.52, null], "600 K": [0.51, 0.51, 0.52, null], "900 K": [0.52, 0.52, 0.52, null]}, "highest_power_factor_over_relaxation_time_1e10_W_per_m_K2_s": {"300 K": 2.9, "600 K": 8.1, "900 K": 14}, "doping_at_that_power_factor_per_cm3": {"300 K": 3e+19, "600 K": 9e+19, "900 K": 2e+20}, "seebeck_coefficient_at_that_power_factor_microvolt_per_K": {"300 K": -132, "600 K": -136, "900 K": -140}, "gap_of_these_bands_eV": 5.02}, "structure": {"cell": {"a": 10.946, "b": 10.685, "c": 9.914, "beta": 103.54}, "sites": [["Ba", "4c", 0.25, 0.25, 0], ["In", "4a", 0, 0, 0], ["In", "4e", 0, 0.4462, 0.25], ["P", "8f", 0.0559, 0.309, 0.5605], ["P", "8f", 0.2245, 0.0449, 0.3002], ["O", "8f", 0.0158, 0.1785, 0.5941], ["O", "8f", 0.0373, 0.402, 0.9017], ["O", "8f", 0.0683, 0.3198, 0.4129], ["O", "8f", 0.1347, 0.0863, 0.1666], ["O", "8f", 0.1637, 0.0143, 0.418], ["O", "8f", 0.187, 0.4386, 0.2143], ["O", "8f", 0.1905, 0.3301, 0.6639]], "relaxed_in": "r²SCAN", "starting_structure": "a calculated one from the Materials Project"}, "ground_state": {"method": "r²SCAN", "program": "dft", "energy_above_hull_meV_per_atom": 0, "magnetic_order": "none"}, "notes_on_the_results": {"notes": ["The bands have a gap of 5.02 eV, against a gap of 5.02 eV without spin–orbit coupling.", "Within 0.3 eV of their bottom, the conduction bands have minima at Γ (one valley).", "The sums count the calculated bands' states within 1.2 eV of the band edges, with BoltzTraP2's limit on the Fermi function's argument (fd._FD_XMAX) set to 60. For the second set, our script finds the mean squared velocity at each energy in bins of 0.005 meV, on up to eight randomly shifted k-meshes.", "BoltzTraP2 interpolated the bands from 313 k-points that symmetry leaves distinct, and misses further points near the edges by about 1 meV. The crystal's lattice planes lie up to 9.6 Å apart, so each k-point near a band edge was put on a line of 12 across the zone, at right angles to those planes. As a check, the sums were repeated with lines of half as many, and with a Fourier series that is smoother from one line to the next, each time with other random shifts. That changes the given tables of Seebeck coefficients and conductivities by 5% or less, with a coefficient's size taken as at least 86 μV/K and at most 500. Any that it changes by over 5%, or doesn't give, is null, as is an axis's coefficient wherever its conductivity is. So is any mass or power factor that rests on one, or itself changes by over 10%, or whose best doping isn't settled.", "A Seebeck coefficient is also null where the Fermi level would lie over 0.5 eV beyond the gap, which wasn't calculated."]}, "run_times": {"this_property": ["r²SCAN+SOC single point with band energies, 3 runs (42 atoms, 18 k-points): from 68 s (bands at 24 k-points) to 2.1 min (bands at 80 k-points) on 16 vCPUs (AMD EPYC), summing to 4.6 min.", "r²SCAN+SOC single point with band energies, 2 runs (42 atoms, 18 k-points): 7.5 min (bands at 108 k-points) and 9.1 min (bands at 107 k-points) on 16 vCPUs (Intel Xeon).", "BoltzTraP2, band interpolation and Boltzmann transport, 3 runs (42 atoms, 23 bands): from 16 s to 26 s (both of those: 313 irreducible k-points) on 4 vCPUs (AMD EPYC), summing to 61 s.", "BoltzTraP2, band interpolation and search for valleys (42 atoms, 23 bands, 104 irreducible k-points): 2 s on 4 vCPUs (AMD EPYC).", "Together these used 5.7 vCPU-hours."]}}